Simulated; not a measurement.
{"formula": "LiOsWO6", "space_group": "P4_2nm", "property": "Mössbauer parameters", "of": {"nucleus": "189Os"}, "method": {"name": "r²SCAN", "program": "dft", "known_error": "These runs use the DFT code's usual PAW data, as the ground state did."}, "notes": ["The parameters are for atoms at rest. Velocities are for the γ ray of 36.2 keV. The coupling is eQVzz, for the ground level's tabulated quadrupole moment Q of +860 mb (Stone, IAEA, INDC(NDS)-0833, 2021).", "The hyperfine field rests on the calculated magnetic order, leaves out its orbital and dipolar parts, which can be as large, and isn't given as a value. It has hardly been tested at this nucleus, and may be several times off.", "The isomer shift is against a source of ¹⁸⁹Ir, from the density at the nucleus by a straight line that is fitted to the measured shifts of 5 sites. So few sites, none of them in an alloy, make the known error itself unsure, and three of them are complex ions, which we calculated in salts of our own choice. We haven't compared this nucleus's calculated couplings with measured ones.", "Spin–orbit coupling is left out, which can move the gradients at and beside Os and W. In our tests it moved some heavy elements' by next to nothing, and Bi's in Bi₂Se₃ by over half.", "The gradients are those of the magnetic state, whose order, uneven filling of the orbitals or slight distortion can give a site a gradient or an asymmetry that the structure's symmetry forbids.", "The gradient at Os depends on how its open d shell is filled, which spin–orbit coupling, left out here, can change. In our tests on four salts of Fe with nearly degenerate d orbitals, the splittings were mostly 1.6 to 3 times too large.", "The remaining notes are on the crystal's structure and ground state.", "The magnetic orders were compared without spin–orbit coupling, which is strong on Os, and can change which is lowest.", "r²SCAN can choose the wrong magnetic order, or give one to a crystal that really has none."], "caution": "The crystal's structure or ground state is in some doubt; see the notes after the results.", "structure": {"cell": {"a": 4.692, "c": 8.881}, "sites": [["Li", "2a", 0, 0, 0], ["Os", "2a", 0, 0, 0.3262], ["W", "2a", 0, 0, 0.6696], ["O", "4c", 0.1832, 0.1832, 0.498], ["O", "4c", 0.2097, 0.2097, 0.1772], ["O", "4c", 0.208, 0.208, 0.8133]], "relaxed_in": "r²SCAN", "starting_structure": "a calculated one from the Alexandria database"}, "values": {"sites": {"Os": {"isomer_shift_mm_per_s": -0.12, "quadrupole_coupling_mm_per_s": 4.35, "Vzz_1e21_V_per_m2": 6.11, "asymmetry": 0.22, "Vzz_axis": "at right angles to c (towards a neighbouring O)", "contact_hyperfine_field_T": null}}}, "ground_state": {"method": "r²SCAN", "program": "dft", "energy_above_hull_meV_per_atom": 38, "magnetic_order": "antiferromagnetic"}, "notes_on_the_results": {"notes": ["At Os the calculation gives a contact hyperfine field of size 93.0 T.", "By Löwdin's projections in the DFT code, Os's d orbitals hold 5.66 electrons, and dxy + dx²−y² − (dxz + dyz)/2 − dz² is +0.01, with z along the axis of Vzz. These counts move charge from anions to cations, so they compare only between sites with like neighbours, and to about 0.03 electron. A positive imbalance makes Vzz more positive, but uneven p orbitals, which aren't counted, often outweigh it.", "The remaining notes are on the crystal's structure and ground state.", "Without a U, the gap in r²SCAN of a compound with moments on an open d shell can be several times too narrow."]}, "run_times": {"this_property": ["r²SCAN single point with electric field gradients (36 atoms, 128 k-points, spin-polarised): 7.2 min on 4 vCPUs (Intel Xeon).", "r²SCAN single point (36 atoms, 128 k-points, spin-polarised): 46 s on 16 vCPUs (Intel Xeon).", "Together these used 41 vCPU-minutes."]}}